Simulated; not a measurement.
{"formula": "PbPa2MoO8", "space_group": "Cmmm", "property": "orbital make-up of the electronic states", "method": {"name": "r²SCAN, with Löwdin's projections of the states", "program": "our DFT code", "known_error": "In our tests on 61 crystals, our DFT code and VASP agreed within 0.05 eV on a centre and 1 point on a share nine times in ten, but another choice of orbitals often changes a share by 10 to 60% of itself, and typically moves a centre by 0.1 eV, or by 0.3 for an early metal's d and 0.7 for a metal's p."}, "notes": ["Our DFT code projects the states on free atoms' orbitals, made orthogonal by Löwdin's method, and our own script averages over energy, so counts and shares are approximate.", "A shell's centre is the mean energy of the middle 80% of its filled states, over all its element's atoms, and its marks are the means around their 10% and 90% points. Its count includes its share of the bonds, so a formally empty shell has one too.", "What a shell has below the lowest energy that is counted, as in the 2s bands of N, O and F, is left out, so its count can be short.", "Energies are from the valence-band top, and states are counted down to −12 eV, or −17 for Pb 6s. A shell may have gaps between its marks, so its centre is a mean and needn't be a level. Weight in a distant band can pull a mark far out, and the centre too.", "In reality the 5f states of Pa are much changed by spin–orbit coupling and by correlation, which are left out, so their figures are only a rough guide.", "The shares of the highest filled and the lowest empty state are means over any states that are degenerate with them. Those within 0.3 eV can differ, since a flatter band nearby can outweigh that state.", "The rest of the states lies in shells that aren't named, such as most elements' outer s, or in no orbital, as between the atoms. Most metals' empty p shells aren't projected on, so their neighbours' counts and shares take in part of that weight.", "The d shell of Pa is wide enough to take in part of the neighbours' states, so its weight in the filled states can be too high.", "These states are calculated without spin–orbit coupling, which would split Pb 6p.", "The remaining notes are on the crystal's structure and ground state.", "Few compounds of Pa have been made, so a missing competing phase is likelier than usual.", "r²SCAN can choose the wrong magnetic order, or give one to a crystal that really has none."], "caution": "The crystal's structure or ground state is in some doubt; see the notes after the results.", "structure": {"cell": {"a": 7.009, "b": 7.196, "c": 7.122}, "sites": [["Pb", "2a", 0, 0, 0], ["Pa", "4l", 0, 0.5, 0.2561], ["Mo", "2d", 0, 0, 0.5], ["O", "4i", 0, 0.3292, 0], ["O", "4j", 0, 0.3032, 0.5], ["O", "8o", 0.1961, 0, 0.2949]], "relaxed_in": "r²SCAN", "starting_structure": "a calculated one from the Alexandria database"}, "values": {"filled_shells": {"Pb 6s": {"electrons_per_atom": 1.8, "centre_eV": -6.32, "lower_mark_eV": -8.7, "upper_mark_eV": -1.4}, "Pb 6p": {"electrons_per_atom": 0.8, "centre_eV": -5.05, "lower_mark_eV": -6.3, "upper_mark_eV": -3.2}, "Pa 6d": {"electrons_per_atom": 1.5, "centre_eV": -5.07, "lower_mark_eV": -6.6, "upper_mark_eV": -3.0}, "Pa 5f": {"electrons_per_atom": 1.5, "centre_eV": -3.74, "lower_mark_eV": -5.3, "upper_mark_eV": -1.7}, "Mo 4d": {"electrons_per_atom": 3.7, "centre_eV": -3.42, "lower_mark_eV": -6.3, "upper_mark_eV": 0.0}, "O 2p": {"electrons_per_atom": 4.7, "centre_eV": -4.17, "lower_mark_eV": -6.0, "upper_mark_eV": -2.6}}, "shares_within_0.3_eV_of_the_valence_band_top_percent": {"Mo 4d": 64, "O 2p": 21, "Pa 5f": 9, "Pa 6d": 4, "the rest": 2}, "shares_within_0.3_eV_of_the_conduction_band_bottom_percent": {"Mo 4d": 61, "O 2p": 16, "Pa 5f": 15, "Pb 6p": 3, "Pa 6d": 2, "Pb 6s": 1, "the rest": 2}, "shares_of_the_highest_filled_state_percent": {"Mo 4d": 66, "O 2p": 22, "Pa 6d": 6, "Pa 5f": 5, "the rest": 1}, "shares_of_the_lowest_empty_state_percent": {"Mo 4d": 63, "Pa 5f": 16, "O 2p": 13, "Pb 6p": 4, "Pb 6s": 1, "Pa 6d": 1, "the rest": 2}}, "ground_state": {"method": "r²SCAN", "program": "our DFT code", "energy_above_hull_meV_per_atom": 168, "magnetic_order": "antiferromagnetic"}, "notes_on_the_results": {"notes": ["The remaining notes are on the crystal's structure and ground state.", "Without a U, the gap in r²SCAN of a compound with moments on an open d shell can be several times too narrow."]}, "run_times": {"this_property": ["Our DFT code, r²SCAN single point with density of states (24 atoms, 5×5×5 k-mesh, 9×9×9 k-mesh for the density of states, spin-polarised): 98 s on 16 vCPUs (Intel Xeon)."]}}